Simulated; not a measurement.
{"formula": "Rb3NaU3Se8", "space_group": "C2/m", "property": "magnetic ground state among collinear orders", "method": {"name": "r²SCAN+rVV10", "program": "dft", "known_error": "On compounds of Ce, Yb and the actinides in our tests, it told rightly whether a magnet has a net moment or is an antiferromagnet in 29 of 41, and gave moments to 30 of 43 that have no magnetic order. Its competing phases and elements may have used any of our builds. Put on one zero, their energies agreed within 0.13 meV per atom in nine of ten, but about one magnetic run in fifty ended in another state."}, "notes": ["The moments are spins alone, and a site's is that within a sphere whose radius is about 0.4 of its atom's shortest bond.", "A label such as U1 counts that element's sites, in the structure's order.", "The values with spin–orbit coupling rest on a further run, with no atom moved and the spins started along c. All the others leave it out. A small change in an actinide's spin doesn't show that the coupling matters little.", "A partly filled 5f shell has several states in r²SCAN, and a calculation can end in one that is up to 0.1 eV per atom above the lowest, with another gap and another ranking of the magnetic orders.", "The moments on uranium are the spins alone, without the orbital moment, which opposes the spin and is usually as large or larger. The real moments on uranium, and their order, may be quite different, or they may vanish.", "r²SCAN puts the filled 5f levels of uranium too high and the empty ones too low, so the real gap may be much wider than r²SCAN's."], "caution": "Some of these results are doubtful; see the notes after them.", "structure": {"cell": {"a": 14.622, "b": 8.477, "c": 9.374, "beta": 122.03}, "sites": [["Rb", "2a", 0, 0, 0], ["Rb", "4e", 0.25, 0.25, 0], ["Na", "2d", 0, 0.5, 0.5], ["U", "2c", 0, 0, 0.5], ["U", "4f", 0.25, 0.25, 0.5], ["Se", "4i", 0.2337, 0, 0.6961], ["Se", "4i", 0.2606, 0, 0.3065], ["Se", "8j", 0.0229, 0.2355, 0.309]], "relaxed_in": "r²SCAN+rVV10", "starting_structure": "a calculated one from the Alexandria database"}, "values": {"magnetic_order": "ferromagnetic", "kind_of_order_is_decided_in_this_method": false, "net_moment_μB_per_formula_unit": 6.0, "magnetisation_T": 0.14, "site_moments_μB": {"U1": 1.98, "U2": 2.04, "Se1": -0.07, "Se2": -0.07, "Se3": -0.08}, "with_spin_orbit": {"sizes_of_spin_moments_μB": {"U": 1.88}, "net_spin_moment_μB_per_formula_unit": 5.69}, "without_it_on_the_same_k_points": {"sizes_of_spin_moments_μB": {"U": 2.02}, "net_spin_moment_μB_per_formula_unit": 6.0}}, "ground_state": {"method": "r²SCAN+rVV10", "program": "dft", "energy_above_hull_meV_per_atom": 8}, "notes_on_the_results": {"notes": ["By their coarse meshes of k-points, the list's energies can be several meV off.", "The magnetic order is undecided, since the lowest states are too close to rank with confidence. One of them has opposed spins and no net moment, and the values are for another.", "No state is clearly lower than this one, of those found from 12 collinear starts. The list's distances and energies, per U, are from rougher runs with fewer k-points, on the structure relaxed from parallel spins. With the full k-points, and relaxed only where that promised a gain, the best other state lies 0.1 meV per U lower. That is so slight that parallel spins are shown by convention. The list leaves out further states, from +24 up."]}}